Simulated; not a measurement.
{"formula": "Tl2MnBr4", "space_group": "P2_1/m", "property": "magnetic ordering temperature, exchange couplings and magnons", "method": {"name": "r²SCAN+U+rVV10 (U = 1.7 eV on Mn) fit to collinear orders' energies, with a classical Monte Carlo", "program": "The DFT code and UppASD 6.0.2", "known_error": "On oxides and fluorides with a U it was mostly too low, and came within a quarter of the measured ordering temperature for 7 of 9 in our first test but only 1 of 11 in a second, where it gave 0.1 to 2 times the measured one, and it was far too high for a ferromagnetic iodide."}, "notes": ["These values belong to the calculated collinear order, which may well not be the real one, and another order would have others.", "The couplings are from the energies of collinear orders, with the relaxed crystal held. 17 runs were made, in cells of up to 28 atoms. The k-meshes have 12 to 24 points.", "The model leaves out anisotropy, which can hold a collinear order against a small gain.", "The Curie–Weiss temperature is much rougher than an ordering temperature, and can have the wrong sign where couplings compete.", "A coupling's neighbours are the number of such pairs that an atom of its first site has, on average.", "With the same couplings, quantum spins S would have mean-field and Curie–Weiss temperatures (S + 1)/S times as large as these classical ones.", "With a U the couplings and magnons may still be too strong. Classical spins order too low, which can hide that in the temperature.", "The values leave out spin–orbit coupling.", "The remaining notes are on the crystal's structure and ground state.", "In our tests on five chlorides and bromides, the gap in r²SCAN with a U was up to 1.5 eV too narrow.", "With spin–orbit coupling a gap in r²SCAN+U+rVV10 is usually too narrow, so it needn't be nearer the real one than the gap without.", "r²SCAN+U+rVV10 can choose the wrong magnetic order, or give one to a crystal that really has none."], "caution": "Some of these results are doubtful; see the notes after them.", "structure": {"cell": {"a": 7.15, "b": 7.352, "c": 9.288, "beta": 109.24}, "sites": [["Tl", "2e", 0.2055, 0.25, 0.0438], ["Tl", "2e", 0.272, 0.25, 0.575], ["Mn", "2e", 0.7845, 0.25, 0.2081], ["Br", "2e", 0.5687, 0.25, 0.3696], ["Br", "2e", 0.6047, 0.25, 0.9272], ["Br", "4f", -0.0247, 0.0092, 0.7237]], "relaxed_in": "r²SCAN+U+rVV10 (U = 1.7 eV on Mn)", "starting_structure": "a calculated one from the Alexandria database"}, "values": {"neel_temperature_K": null, "mean_field_temperature_K": null, "curie_weiss_temperature_K": -6.0, "model_keeps_the_order": false, "magnon_bandwidth_meV": null, "mean_spins_with_what_they_induce_μB": {"Mn": 5.0}, "chief_couplings": [{"pair": "Mn–Mn", "distance_Å": 5.89, "neighbours": 2, "spins": "opposed", "J_meV": -0.21}, {"pair": "Mn–Mn", "distance_Å": 6.77, "neighbours": 2, "spins": "opposed", "J_meV": -0.13}, {"pair": "Mn–Mn", "distance_Å": 7.15, "neighbours": 2, "spins": "parallel", "J_meV": -0.11}, {"pair": "Mn–Mn", "distance_Å": 7.35, "neighbours": 2, "spins": "parallel", "J_meV": -0.24}, {"pair": "Mn–Mn", "distance_Å": 8.6, "neighbours": 2, "spins": "opposed", "J_meV": -0.06}, {"pair": "Mn–Mn", "distance_Å": 9.29, "neighbours": 2, "spins": "parallel", "J_meV": -0.02}]}, "ground_state": {"method": "r²SCAN+U+rVV10", "program": "dft", "energy_above_hull_meV_per_atom": 49, "magnetic_order": "antiferromagnetic"}, "notes_on_the_results": {"notes": ["They are fitted to E = −Σ J e·e over pairs of unit vectors, so a positive J favours parallel spins. There are 7 couplings, out to 9.3 Å, which take in those of longer bonds. Of the couplings, 1 is too small to tell from none, and taken as none. The fit misses the energies by 0.02 meV per spin, where those energies span 1.2 meV per spin. One of the orders lies 0.35 meV per spin below the calculated order.", "All of one atom's couplings add up to: Mn +0.06 meV. In such a sum each counts as positive where it favours this order. In the model, parallel spins lie 0.80 meV per spin above this order, with the structure held.", "Cooled in UppASD, the model ends in another collinear order, 0.35 meV per spin below this order. That gain is 92.6% of the cooled state's energy. In that state the Mn–Mn pairs at 7.15 Å that are parallel in this order have a mean cosine of −1.00, and the Mn–Mn pairs at 7.35 Å that are parallel in this order have a mean cosine of −1.00.", "In a classical Monte Carlo (UppASD) the cooled state orders at 1.4 K, against 2.9 K in mean field. Since that state isn't the collinear order that was calculated, neither of its temperatures is given as a value. In one direction the order has next to no stiffness, so the Monte Carlo's figure depends much on the shape of the sample that was simulated, and isn't given as a value."]}, "run_times": {"this_property": ["r²SCAN+U+rVV10 single point, 2 runs (14 atoms, 24 k-points, spin-polarised): 18 to 39 s each on 4 vCPUs (Intel Xeon).", "r²SCAN+U+rVV10 single point, 15 runs (28 atoms, 12 k-points, spin-polarised): 8 to 16 s each on 16 vCPUs, summing to 3.0 min.", "UppASD, classical Heisenberg Monte Carlo temperature scan with the model's ground state (2 spins and 12 couplings per cell, supercells of some thousands of spins): 67 s on 16 vCPUs (AMD EPYC).", "Together these used 69 vCPU-minutes."]}}